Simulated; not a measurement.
{"step": "C2H5* → CH3CH* + H*", "face": "Mo(111)", "about": "Part of a network of reactions for the thermal atomic layer deposition of Mo on itself. The slab was cut from the crystal at rev-vdW-DF2's lattice (a = 3.149 Å), and is 9.7 Å thick, with its lowest 50% of atoms held. In rev-vdW-DF2 its surface energy is 8% above that of the lowest face that was tried, (110). In rev-vdW-DF2's tests of this slab with Cl, CO and an adatom, a finer k-mesh than the energies' moved an energy of adsorption by up to 0.03 eV (1.5%), a wider cell (where the site was the same) by 0.010 eV (0.6%), and more held layers by 0.06 eV (3.7%), where the percentages are of those energies' mean size.", "method": "Plane-wave PAW DFT in our DFT code. rev-vdW-DF2 made the structures and vibrations, from starts that learned potentials proposed, and r²SCAN+rVV10, optB88-vdW and RPBE are single points on those structures. optB88-vdW is close kin to rev-vdW-DF2, so their agreement shows little, and RPBE has no dispersion, so it binds large fragments too weakly. A star marks what is adsorbed. Each fragment is alone in its cell on a clean face, where a film that grows is crowded and rough. Energies are electronic, with no zero-point energy unless they say so. The slab is Mo84, with its lowest 42 atoms held, in a cell of 1.20 nm² by 27.5 Å, with a dipole correction. Its k-mesh is 2×2 shifted for structures and 3×3 shifted for energies, which are extrapolated from a Gaussian smearing of 0.2 eV. Each energy had a search for lower electronic states. rev-vdW-DF2's also tested for a magnet, and the other methods have spin only where it found one. Wavenumbers are with the slab held still, so by the reduced mass the stretch of a bond to one of its atoms is too low, by up to about half where that atom is much the lighter. Reactants and products are each at their lowest found, and apart, from runs that aren't among those timed here. Atoms count as bonded within 1.22 times the sum of their covalent radii plus 0.1 Å, and hollows of different stacking aren't told apart.", "search": "The learned potential PET-MAD began 18 scans and 40 guesses with the bonds half made, and refined the lowest, which it also tried at 24 other places. Another learned potential climbed from 32 copies of the lowest tops. DFT tried 4 of the lowest paths, and a lower one may exist. Moves between sites and conformers are taken to be faster than the step. One calculator jumped between all these structures, which is the likely cause of any warning on its trajectory's energy.", "known_errors": ["Against 15 barriers of small molecules on Ru, Rh, Ir and NiAl, derived from measurements (three are those of functionals that match molecular beams, one of them RPBE), the mean absolute error was 0.41 eV (46% of the mean size) in rev-vdW-DF2, 0.50 (55%) in r²SCAN+rVV10, 0.35 (39%) in optB88-vdW and 0.16 (18%) in RPBE. On average rev-vdW-DF2 put the 7 from the gas 0.56 eV (77%) too low, the 5 splittings on the surface 0.29 eV (31%) too low and the 3 recombinations 0.28 eV (22%) too high. In rev-vdW-DF2, 29 differences between them of over 0.2 eV (0.87 on average) were 58% off, and 86% had the right sign. So rev-vdW-DF2 missed our pass mark (0.2 eV and 25%, with differences under 50% off and 85% right in sign). RPBE met it. Trends between faces are barely tested. No measured case had a halogen, a precursor or a large ligand, or was on Mo or a silicide.", "A random 162 steps were searched again on PET-MAD alone, about three times as hard and from another seed. In rev-vdW-DF2 its top was over 0.1 eV lower (about 14% of a typical barrier) in 24, and that much higher in 11. Only 10 of the lower ones were converged saddles that lead to the products, and those were at most 0.5 eV lower.", "As a test of the program alone, VASP made r²SCAN+rVV10 single points on the same structures for 1099 steps of smaller fragments without spin. Its barriers differed from our DFT code's by a mean 0.004 eV (0.6% of their mean size), and by at most 0.03."], "outcome": "The top is a saddle that was converged on DFT's forces, with a negative curvature along its mode. DFT relaxations from its two sides gave the structures before and after it. Those could stop at 0.05 eV/Å, so either may be a shelf and no true minimum.", "top_above_the_reactants_eV": {"rev-vdW-DF2": 0.71, "r²SCAN+rVV10": 0.8, "optB88-vdW": 0.73, "RPBE": 0.7, "range": "0.10 eV, 14% of their mean size (0.09 eV without RPBE)"}, "reaction_energy_eV": {"rev-vdW-DF2": -0.02, "r²SCAN+rVV10": 0.02, "optB88-vdW": -0.02, "RPBE": -0.07, "range": "0.09 eV, of values near zero (0.04 eV without RPBE)", "signs": "too near zero to tell"}, "rates": {"about": "By transition-state theory, at kT/h over the highest in free energy of the top and the two sides, with no tunnelling, diffusion or count of equivalent paths. Where two fragments meet, a constant is per site, and is to be multiplied by both coverages. The adsorbate's atoms vibrate harmonically on a rigid slab, with imaginary modes and those under 50 cm⁻¹ raised to that, which understates the entropy of what is loosely bound.", "°C": [200, 300, 400], "forward": {"rev-vdW-DF2_zero_point_change_to_the_top_eV": -0.13, "rev-vdW-DF2_prefactor_over_the_top_at_300_°C_per_s": "5.8e+12", "log10_rate_constant_per_s": {"rev-vdW-DF2": [6.6, 7.7, 8.5], "r²SCAN+rVV10": [5.6, 6.9, 7.8], "optB88-vdW": [6.3, 7.5, 8.4], "RPBE": [6.6, 7.8, 8.6], "range": [1.0, 0.9, 0.8], "range_without_RPBE": [1.0, 0.8, 0.7]}}, "backward": {"rev-vdW-DF2_zero_point_change_to_the_top_eV": 0.01, "rev-vdW-DF2_prefactor_over_the_top_at_300_°C_per_s": "2.7e+12", "log10_rate_constant_per_s": {"rev-vdW-DF2": [4.5, 5.9, 6.9], "r²SCAN+rVV10": [4.0, 5.5, 6.5], "optB88-vdW": [4.4, 5.8, 6.8], "RPBE": [4.2, 5.6, 6.6], "range": [0.5, 0.4, 0.4], "range_without_RPBE": [0.5, 0.4, 0.4]}}}, "in_rev-vdW-DF2": {"apart": {"C2H5*": "C to 1 Mo", "CH3CH*": "C to 3 Mo", "H*": "H to 2 Mo"}, "along_the_path": {"before": {"eV_against_the_top_on_the_structures_mesh": -0.68, "parting_C1–H2_Å": 1.13, "bonded": "C to 1 Mo"}, "top": {"eV_against_the_top_on_the_structures_mesh": 0.0, "parting_C1–H2_Å": 1.74, "bonded": "C to 2 Mo; H to 2 Mo"}, "after": {"eV_against_the_top_on_the_structures_mesh": -0.35, "parting_C1–H2_Å": 2.77, "bonded": "C to 2 Mo; H to 3 Mo"}}, "at_the_top": {"bonds_to_the_slab_Å": {"C1–Mo(s)": [2.12, 2.36], "H2–Mo(s)": [1.82, 2.04]}, "own_bonds_Å": {"C1–H3": 1.11, "C1–C4": 1.51, "C4–H5": 1.12, "C4–H6": 1.11, "C4–H7": 1.1}, "bader_charge_e": -0.78, "bader_charges_e": {"C1": -0.49, "H2": -0.28, "H3": 0.01, "C4": -0.01, "H5": -0.04, "H6": -0.0, "H7": 0.02}, "work_function_eV": {"clean": 4.27, "with_it": 4.05}, "d_band_centre_of_the_bonded_atoms_when_clean_eV": -0.13, "largest_move_of_a_slab_atom_Å": 0.12, "wavenumbers_cm-1": "655i 71 137 208 241 293 392 704 833 901 977 1016 1169 1319 1397 1426 1491 2751 2882 2899 2935", "structure_Å": "C1 0.00 0.00 1.52; H2 -0.39 -1.61 0.99; H3 0.78 -0.52 2.12; C4 -1.22 0.29 2.36; H5 -1.98 0.88 1.80; H6 -1.70 -0.62 2.77; H7 -0.96 0.93 3.23; Mo(s) -0.53 -0.81 -0.63; Mo(s) 1.06 1.17 0.10; Mo(s) 0.27 -3.30 0.04"}}, "run_times": ["a search for a fragment's poses with the learned potential PET-MAD (91 atoms): 170 s on 16 vCPUs (AMD EPYC).", "a search for a step's saddles with the learned potential PET-MAD (91 atoms): 728 s on 16 vCPUs (AMD EPYC).", "rev-vdW-DF2 search for a saddle and its ends in our DFT code, with the learned potential PET-MAD choosing the steps, 2 runs (91 atoms): 1,180 to 2,058 s each on 16 vCPUs (AMD EPYC, Intel Xeon).", "rev-vdW-DF2 relaxation of a slab in our DFT code (84 atoms): 71 s on 16 vCPUs (Intel Xeon).", "rev-vdW-DF2 single point on a slab in our DFT code, with a search for lower electronic states, 3 runs (84 to 91 atoms): 73 to 635 s each on 16 vCPUs (AMD EPYC, Intel Xeon).", "r²SCAN+rVV10 single point on a slab in our DFT code, with a search for lower electronic states, 2 runs (84 to 91 atoms): 220 to 261 s each on 16 vCPUs (AMD EPYC).", "optB88-vdW single point on a slab in our DFT code, with a search for lower electronic states, 2 runs (84 to 91 atoms): 70 to 111 s each on 16 vCPUs (AMD EPYC).", "RPBE single point on a slab in our DFT code, with a search for lower electronic states, 2 runs (84 to 91 atoms): 75 to 80 s each on 16 vCPUs (AMD EPYC).", "searches for saddles and their ends with a learned potential, and not DFT (91 atoms): 19 s on one shared H100.", "rev-vdW-DF2 force constants of an adsorbate by finite differences in our DFT code, 2 runs (91 atoms): 497 to 647 s each on 16 vCPUs (AMD EPYC)."]}